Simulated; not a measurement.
{"formula": "Ca5MgIn6", "space_group": "Immm", "property": "surface energy and work function", "of": {"face": "(0 1 1)", "terminations": ["Ca, with In at 0.80 Å, Ca at 1.10 Å and In at 1.92 Å beneath it as cut", "In, with Ca at 0.30 Å and In at 1.12 Å beneath it as cut"]}, "method": {"name": "r²SCAN on a slab", "program": "dft", "known_error": "In our r²SCAN tests, work functions were 0.2 eV too low on average and up to 0.7 (37 faces of 16 crystals), and five elements' mean surface energies within 21% of measurement; compounds' are untested."}, "notes": ["The surface stress is rough: in our test on one face of a metal, it went from 0.8 to 1.9 N/m with the mesh and the thickness.", "The cut breaks 24.9 Ca–In (3.27 to 3.44 Å), 8.3 Ca–Ca (3.76 Å) and 2.1 Ca–Mg (3.75 Å) bonds per nm², for the two new faces together.", "The slab's two sides differ, so its energy and stress are their means, and any pair of numbers is in the order of the terminations.", "The slab is bare and stoichiometric. A learned potential (PET-OMat) chose its cut and starting positions, from which r²SCAN relaxed it, with its middle held. A reconstruction may have been missed, and no other thickness was tried."], "caution": "Some of these results are doubtful; see the notes after them.", "structure": {"cell": {"a": 5.422, "b": 7.499, "c": 16.105}, "sites": [["Ca", "2a", 0, 0, 0], ["Ca", "4i", 0, 0, 0.321], ["Ca", "4j", 0.5, 0, 0.1614], ["Mg", "2d", 0.5, 0, 0.5], ["In", "4h", 0, 0.2173, 0.5], ["In", "8l", 0, 0.2751, 0.1577]], "relaxed_in": "r²SCAN", "starting_structure": "a calculated one from the Alexandria database", "slab": {"atoms": 24, "thickness_A": 13.6, "surface_cell": {"a": 5.42, "b": 9.29, "gamma": 73.0}}}, "values": {"mean_surface_energy_J_per_m2": 0.82, "work_function_eV": [2.95, 3.41], "mean_tensile_surface_stress_averaged_over_directions_N_per_m": 0.7, "outer_atoms_move_out_from_slab_middle_A": [{"Ca": -0.13}, {"In": -0.05}]}, "ground_state": {"method": "r²SCAN", "program": "dft", "energy_above_hull_meV_per_atom": 31, "magnetic_order": "none"}, "notes_on_the_results": {"notes": ["Another cut of this face, which the learned potential puts about as low or lower, wasn't calculated to the end or failed a check."]}, "run_times": {"this_property": ["The learned potential PET-OMat, first guess at the structure, which DFT may not use (12 atoms): 9 s on 4 vCPUs (AMD EPYC).", "The learned potential PET-OMat, screening and relaxations of candidate slabs, 3 runs (at most 112 atoms): from 40 s (1 face) to 3.9 min (15 faces) on 16 vCPUs, summing to 5.3 min.", "r²SCAN relaxation in a fixed cell, 4 runs (cell with vacuum): from 25 s (24 atoms, 35 k-points, 5 steps) to 4.5 min (48 atoms, 16 k-points, 9 steps) on 16 vCPUs (Intel Xeon), summing to 6.4 min.", "r²SCAN single point, 8 runs: from 28 s (24 atoms, 80 k-points, cell with vacuum) to 2.9 min (48 atoms, 32 k-points, cell with vacuum) on 16 vCPUs, summing to 9.9 min.", "Together these used 5.8 vCPU-hours.", "These runs were for 4 cuts of its faces together."]}}